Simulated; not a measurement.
{"formula": "Sr2BiVO6", "space_group": "Cmc2_1", "property": "Seebeck coefficient against doping and temperature", "of": {"carriers": "holes"}, "method": {"name": "Boltzmann equation at a constant relaxation time, on HSE06's bands with spin–orbit coupling, as our own script fitted them to its levels and r²SCAN's", "program": "The DFT code and BoltzTraP2 26.3.1", "known_error": "In our only tests with gaps over 1 eV in r²SCAN, on three oxides and TiCoSb, whose gaps reach 2.2 eV, it fell short of all 14 measured coefficients, typically by a third."}, "notes": ["BoltzTraP2 interpolated the bands from 203 k-points that symmetry leaves distinct, and misses further points near the edges by about 1 meV.", "Each mass is that of one parabolic band with as many holes and the same conductivity or Seebeck coefficient.", "While one sign of carrier conducts, the coefficient depends on how the relaxation time changes with energy, and not on its length. The second set of values has scattering in proportion to the density of states, which in doped crystals missed measurements by more, nearly always falling short, and sometimes had the wrong sign.", "The highest power factor is sought among the dopings of 10¹⁷ to 10²¹ per cm³ that give the coefficient the carriers' own sign, and leave the Fermi level within 0.5 eV of the gap.", "Doping only moves the Fermi level in the static crystal's bands, which is crude at 10²¹ per cm³. Phonon drag and polarons are left out, and whether the crystal can be so doped or so heated isn't calculated.", "The remaining notes are on the crystal's structure and ground state.", "With spin–orbit coupling a gap in r²SCAN is usually too narrow, so it needn't be nearer the real one than the gap without."], "caution": "Some of these results are doubtful; see the notes after them.", "structure": {"cell": {"a": 9.411, "b": 12.299, "c": 5.716}, "sites": [["Sr", "8b", 0.1968, 0.1094, 0], ["Bi", "4a", 0, 0.4164, 0.0179], ["V", "4a", 0, 0.1846, 0.4513], ["O", "4a", 0, 0.0552, 0.336], ["O", "4a", 0, 0.1874, 0.7507], ["O", "8b", 0.1431, 0.4951, 0.7572], ["O", "8b", 0.1475, 0.2456, 0.3352]], "relaxed_in": "r²SCAN", "starting_structure": "a calculated one from the Open Quantum Materials Database"}, "values": {"net_doping_per_cm3": [1e+18, 1e+19, 1e+20, 1e+21], "seebeck_coefficient_microvolt_per_K": {"300 K": [706, 508, 309, 107], "600 K": [748, 550, 350, 146], "900 K": [769, 571, 372, 168]}, "seebeck_coefficient_with_scattering_by_density_of_states_microvolt_per_K": {"300 K": [729, 531, 334, 145], "600 K": [791, 593, 394, 191], "900 K": [815, 616, 418, 212]}, "seebeck_coefficient_by_axis_microvolt_per_K": {"a": {"300 K": [657, 458, 258, 27], "600 K": [674, 475, 274, 48], "900 K": [686, 488, 288, 69]}, "b": {"300 K": [659, 461, 259, 26], "600 K": [673, 474, 274, 46], "900 K": [686, 487, 287, 68]}, "c": {"300 K": [713, 514, 315, 114], "600 K": [754, 555, 356, 151], "900 K": [773, 575, 376, 171]}}, "conductivity_over_relaxation_time_1e18_per_ohm_m_s": {"300 K": [0.0064, 0.064, 0.64, 6.1], "600 K": [0.0061, 0.061, 0.61, 5.9], "900 K": [0.0059, 0.059, 0.59, 5.8]}, "conductivity_over_relaxation_time_by_axis_1e18_per_ohm_m_s": {"a": {"300 K": [0.00072, 0.0072, 0.069, 0.42], "600 K": [0.00041, 0.0041, 0.04, 0.25], "900 K": [0.00028, 0.0028, 0.027, 0.18]}, "b": {"300 K": [0.0016, 0.015, 0.15, 0.93], "600 K": [0.00089, 0.0089, 0.086, 0.55], "900 K": [0.0006, 0.006, 0.058, 0.39]}, "c": {"300 K": [0.017, 0.17, 1.7, 17], "600 K": [0.017, 0.17, 1.7, 17], "900 K": [0.017, 0.17, 1.7, 17]}}, "fermi_level_below_the_valence_band_top_eV": {"300 K": [-0.16, -0.1, -0.04, 0.04], "600 K": [-0.36, -0.24, -0.12, 0.03], "900 K": [-0.56, -0.38, -0.2, 0.01]}, "conductivity_mass_in_electron_masses": {"300 K": [4.4, 4.4, 4.4, 4.7], "600 K": [4.6, 4.6, 4.7, 4.8], "900 K": [4.8, 4.8, 4.8, 4.8]}, "seebeck_mass_in_electron_masses": {"300 K": [5.2, 5.2, 5.1, 3.9], "600 K": [3.6, 3.6, 3.5, 2.9], "900 K": [2.8, 2.8, 2.8, 2.4]}, "highest_power_factor_over_relaxation_time_1e10_W_per_m_K2_s": {"300 K": 8.9, "600 K": 13, "900 K": 17}, "doping_at_that_power_factor_per_cm3": {"300 K": 4e+20, "600 K": 7e+20, "900 K": 8e+20}, "seebeck_coefficient_at_that_power_factor_microvolt_per_K": {"300 K": 182, "600 K": 185, "900 K": 185}, "gap_of_these_bands_eV": 3.9}, "ground_state": {"method": "r²SCAN", "program": "dft", "energy_above_hull_meV_per_atom": 0, "magnetic_order": "none"}, "notes_on_the_results": {"notes": ["The bands are r²SCAN's, corrected by a fit to HSE06's own levels at 38 k-points. Near the edges the fit misses a point that is left out of it by about 7 meV, on average.", "The bands have a gap of 3.90 eV, against a gap of 3.18 eV in r²SCAN with spin–orbit coupling.", "Within 0.3 eV of their top, the valence bands have maxima at the zone-boundary point k = (0, 1, 0) (one valley). Here k is in the reciprocal axes of the conventional cell. Valleys with a barrier of under 15 meV between them count as one.", "The values without an axis are for grains of all orientations side by side. It can conduct under 5% as well along a and along b as it does at best, so the coefficient there is of little use.", "The remaining notes are on the crystal's structure and ground state.", "Without spin–orbit coupling, a wide gap in r²SCAN of an oxide of Bi is typically within about 10% of the measured edge of absorption."]}, "run_times": {"this_property": ["r²SCAN+SOC single point with band energies, 6 runs (20 atoms, 32 k-points): from 27 s (bands at 8 k-points) to 70 s (bands at 55 k-points) on 16 vCPUs (AMD EPYC), summing to 5.3 min.", "Gaussian-process model of a hybrid's correction to the bands, 3 runs: 2 to 3 s each on 4 vCPUs (AMD EPYC), summing to 7 s.", "HSE06+SOC single point with band energies, 5 runs (20 atoms, 3×3×3 k-mesh, bands at 6 k-points, light settings): 1.8 to 2.7 min each on 32 vCPUs (AMD EPYC), summing to 11 min.", "BoltzTraP2, band interpolation and Boltzmann transport (20 atoms, 20 bands, 203 irreducible k-points): 6 s on 4 vCPUs (AMD EPYC).", "BoltzTraP2, band interpolation and search for valleys (20 atoms, 20 bands, 203 irreducible k-points): 2 s on 4 vCPUs (AMD EPYC).", "Together these used 7.2 vCPU-hours."]}}